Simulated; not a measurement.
{"formula": "FeCo5In4", "space_group": "P4/mmm", "property": "orbital make-up of the electronic states", "method": {"name": "r²SCAN, with Löwdin's projections of the states", "program": "our DFT code", "known_error": "In our tests on 61 crystals, our DFT code and VASP agreed within 0.05 eV on a centre and 1 point on a share nine times in ten, but another choice of orbitals often changes a share by 10 to 60% of itself, and typically moves a centre by 0.1 eV, or by 0.3 for an early metal's d and 0.7 for a metal's p."}, "notes": ["Our DFT code projects the states on free atoms' orbitals, made orthogonal by Löwdin's method, and our own script averages over energy, so counts and shares are approximate.", "A shell's centre is the mean energy of the middle 80% of its filled states, over all its element's atoms, and its marks are the means around their 10% and 90% points. Its count includes its share of the bonds, so a formally empty shell has one too.", "Energies are from the Fermi level, and states are counted down to −12 eV, or −17 for In 5s and In 5p. A shell may have gaps between its marks, so its centre is a mean and needn't be a level. Weight in a distant band can pull a mark far out, and the centre too.", "Densities of states are of both spins, and are converged to about 5%, except beside narrow peaks and in dips. Those at the Fermi level are averaged over about 0.1 eV, so beside a steep edge they take in its tail.", "The rest of the states lies in shells that aren't named, such as most elements' outer s, or in no orbital, as between the atoms. Most metals' empty p shells aren't projected on, so their neighbours' counts and shares take in part of that weight.", "These states are calculated without spin–orbit coupling, which would split In 5p.", "The remaining notes are on the crystal's structure and ground state.", "r²SCAN puts the magnetic metals Cr, Fe and Co too low in energy beside many of their compounds, so one that has been made can seem unstable, most of all where that element is among its competing phases.", "r²SCAN can give a metal moments that are too large, or that the real one lacks, and can choose the wrong order."], "values": {"filled_shells": {"Fe 3d": {"electrons_per_atom": 6.6, "centre_eV": -3.18, "lower_mark_eV": -4.8, "upper_mark_eV": -1.4}, "Co 3d": {"electrons_per_atom": 8.0, "centre_eV": -1.74, "lower_mark_eV": -3.5, "upper_mark_eV": -0.5}, "In 5s": {"electrons_per_atom": 1.1, "centre_eV": -6.67, "lower_mark_eV": -9.8, "upper_mark_eV": -3.3}, "In 5p": {"electrons_per_atom": 2.4, "centre_eV": -4.01, "lower_mark_eV": -8.2, "upper_mark_eV": -1.1}}, "states_at_the_fermi_level_per_eV_per_atom": 0.42, "mean_states_per_eV_per_atom_in_ranges_from_the_fermi_level": {"−1.5 to 0 eV": 1.4, "−0.3 to 0 eV": 0.58, "0 to 0.3 eV": 0.37, "0 to 1.5 eV": 0.55}, "shares_at_the_fermi_level_percent": {"Co 3d": 72, "In 5p": 13, "Fe 3d": 2, "In 5s": 2, "the rest": 11}, "states_at_the_fermi_level_per_eV_per_atom_of_its_element": {"Fe 3d": 0.085, "Co 3d": 0.61, "In 5s": 0.02, "In 5p": 0.14}}, "structure": {"cell": {"a": 3.053, "c": 15.374}, "sites": [["Fe", "1a", 0, 0, 0], ["Co", "1d", 0.5, 0.5, 0.5], ["Co", "2h", 0.5, 0.5, 0.0846], ["Co", "2h", 0.5, 0.5, 0.2935], ["In", "2g", 0, 0, 0.1906], ["In", "2g", 0, 0, 0.3961]], "relaxed_in": "r²SCAN", "starting_structure": "a guess, made by putting other elements into a known structure and scaling its cell"}, "ground_state": {"method": "r²SCAN", "program": "our DFT code", "energy_above_hull_meV_per_atom": 173, "magnetic_order": "ferrimagnetic"}, "notes_on_the_results": {"notes": ["Within 1.5 eV of the Fermi level the density of states, per eV and atom and averaged over about 0.1 eV, is highest (2.09) at −0.90 eV. Within 1.5 eV of the Fermi level it is lowest (0.31) at +0.40 eV."]}, "run_times": {"this_property": ["Our DFT code, r²SCAN single point with density of states (10 atoms, 432 k-points, 2,205-point k-mesh for the density of states, spin-polarised): 47 s on 16 vCPUs (AMD EPYC)."]}}